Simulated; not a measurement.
{"formula": "Sr2IrPtN", "space_group": "P4/mmm", "property": "plasma frequency and Fermi velocity", "method": {"name": "r²SCAN", "program": "The DFT code and BoltzTraP2 26.3.1", "known_error": "In our tests on 28 metals, its plasma frequencies missed the measured ones by 13% in the median and were mostly too high, most of all in the magnets Fe and FeSn, at 1.7 and 2.6 times the measured."}, "notes": ["BoltzTraP2 interpolated the bands from 441 irreducible k-points. The sums over the Fermi surface are at 300 K, without spin–orbit coupling. The plasma frequency is Drude's, unscreened. All electrons are taken to have one mean free path λ, which isn't calculated. Correlations that make electrons heavier are left out."], "caution": "Some of these results are doubtful; see the notes after them.", "values": {"plasma_frequency_eV": 4.2, "rms_fermi_velocity_1e5_m_per_s": 8.98, "resistivity_times_mean_free_path_1e-16_ohm_m2": 26.1, "lowest_plasma_frequency_eV": 0.97, "highest_plasma_frequency_eV": 7.14, "resistivity_times_mean_free_path_along_best_axis_1e-16_ohm_m2": 9.12, "resistivity_times_mean_free_path_along_worst_axis_1e-16_ohm_m2": 389}, "structure": {"cell": {"a": 5.383, "c": 3.716}, "sites": [["Sr", "2e", 0, 0.5, 0.5], ["Ir", "1a", 0, 0, 0], ["Pt", "1c", 0.5, 0.5, 0], ["N", "1b", 0, 0, 0.5]], "relaxed_in": "r²SCAN", "starting_structure": "a calculated one from the Alexandria database"}, "ground_state": {"method": "r²SCAN", "program": "dft", "energy_above_hull_meV_per_atom": 69, "magnetic_order": "none"}, "notes_on_the_results": {"notes": ["The plasma frequency is 0.97 eV in the ab plane and 7.14 along c, with a root mean square of 4.20. On their own k-mesh, these sums have 0.18 states per eV and atom at the Fermi level.", "The resistivity times λ is 389 × 10⁻¹⁶ Ω m² in the ab plane and 9.12 along c, with a harmonic mean of 26.1.", "Its free electrons move almost only along one direction. Such a metal often opens a gap by a Peierls distortion, which needs a larger cell or less symmetry than the relaxation allows."]}, "run_times": {"this_property": ["r²SCAN single point with band energies, 4 runs (5 atoms, 400 k-points): from 13 s (bands at 80 k-points) to 18 s (bands at 320 k-points) on 4 vCPUs, summing to 62 s.", "r²SCAN single point with band energies (5 atoms, 400 k-points, bands at 441 k-points): 7 s on 16 vCPUs (AMD EPYC).", "BoltzTraP2, band interpolation and Boltzmann transport, 3 runs (5 atoms): from 6 s (5 bands, 80 irreducible k-points) to 7 s (6 bands, 441 irreducible k-points) on 4 vCPUs (AMD EPYC), summing to 19 s.", "Together these used 7.3 vCPU-minutes."]}}